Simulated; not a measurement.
{"formula": "C17H15FO3S", "space_group": "P-1", "property": "relaxed structure and formation energy", "method": {"name": "r²SCAN+rVV10", "program": "dft", "known_error": "On molecular and organic crystals with hydrogen in our tests, none with a Hubbard U, it put 14 formation energies 0.1 eV per atom below their measured enthalpies, and made volumes 5% too small, on average. Its competing phases and elements may have used any of our builds. Put on one zero, their energies agreed within 0.13 meV per atom in nine of ten, but about one magnetic run in fifty ended in another state."}, "notes": ["The hull is built from a list of measured and predicted phases of these elements, in the same method. Most of those were relaxed by a learned potential and then loosely by DFT, which in a few left the potential's cell as it was.", "The formation energy leaves out zero-point energy, which matters with so much hydrogen.", "The cohesive energy is relative to free atoms, and not to free molecules.", "An organic compound can lie far above the hull and still keep, since its bonds change only over high barriers.", "The groups are judged by their atoms' distances, and leave out bonds to metals.", "A label such as C1 counts that element's sites, in the structure's order.", "The formation energy is relative to graphite, H₂ molecules, O₂ molecules, orthorhombic S₈ and F₂ molecules.", "Our list of phases has no other structure of this formula, so none was compared.", "In a crystal of molecules, the gap in r²SCAN+rVV10 was typically 35 to 45% narrower than by G₀W₀ in our tests."], "values": {"formation_energy_eV_per_atom": -0.21, "energy_above_hull_meV_per_atom": 217, "cohesive_energy_eV_per_atom": 5.04, "band_gap_eV": 3.36, "gap_is_direct": false, "least_direct_gap_eV": 3.38, "density_g_per_cm3": 1.49, "volume_Å3_per_atom": 9.59, "magnetic_order": "none", "covalent_groups_of_non_metals_per_formula_unit": {"C17H15FO3S": 1}, "dimensions_of_bonding": 0, "is_polar": false, "nearest_neighbours_Å": {"C–H": 1.08, "C–F": 1.34, "C–O": 1.36, "C–C": 1.37, "O–S": 1.44}, "neighbours": {"C1 and C9": "3 H at 1.09 Å and 1 C at 1.47 to 1.53 Å", "C2 and C3": "2 C at 1.37 to 1.44 Å (107 to 121° apart) and 1 S at 1.73 to 1.77 Å", "C4 and C10": "1 O at 1.36 to 1.37 Å and 2 C at 1.37 to 1.47 Å", "C5, C6, C8, C11, C12, C16 and C17": "1 H at 1.08 to 1.09 Å and 2 C at 1.38 to 1.40 Å (C–C–C 116 to 122°)", "C7 and C13": "3 C at 1.39 to 1.50 Å", "C14": "1 F at 1.34 Å and 2 C at 1.39 Å", "C15": "2 H at 1.09 Å (108° apart) and 2 C at 1.50 and 1.53 Å (C–C–C 112°)", "H1, H2, H3, H4, H5, H6, H7, H8, H9, H10, H11, H12, H13, H14 and H15": "1 C at 1.08 to 1.09 Å", "O1 and O2": "1 S at 1.44 to 1.45 Å", "O3": "2 C at 1.36 and 1.37 Å (107° apart)", "S": "2 O at 1.44 and 1.45 Å (119° apart) and 2 C at 1.73 and 1.77 Å", "F": "1 C at 1.34 Å"}, "lowest_mixture_of_other_formulas": [{"formula": "C", "share_of_atoms": 0.405}, {"formula": "CH4", "space_group": "I-43m", "share_of_atoms": 0.27, "formation_energy_eV_per_atom": -0.258, "structure_is_from": "the Materials Project"}, {"formula": "H2O", "space_group": "R-3", "share_of_atoms": 0.162, "formation_energy_eV_per_atom": -1.067, "structure_is_from": "the Materials Project"}, {"formula": "(H3O)F", "space_group": "Pnma", "share_of_atoms": 0.135, "formation_energy_eV_per_atom": -1.363, "structure_is_from": "the Materials Project"}, {"formula": "S", "share_of_atoms": 0.027}], "energy_above_that_mixture_meV_per_atom": 217}, "structure": {"cell": {"a": 7.746, "b": 9.621, "c": 11.281, "alpha": 65.96, "beta": 82.46, "gamma": 67.6}, "sites": [["C", "2i", 0.0689, 0.055, 0.2253], ["C", "2i", 0.0996, 0.1856, 0.3811], ["C", "2i", 0.126, 0.4883, 0.2341], ["C", "2i", 0.1314, 0.0629, 0.3392], ["C", "2i", 0.1766, 0.511, 0.1064], ["C", "2i", 0.1965, 0.5452, 0.3052], ["C", "2i", 0.2015, 0.114, 0.5027], ["C", "2i", 0.2306, 0.17, 0.5917], ["C", "2i", 0.2184, 0.1107, 0.9025], ["C", "2i", 0.2874, 0.9482, 0.5256], ["C", "2i", 0.2975, 0.5934, 0.0477], ["C", "2i", 0.3217, 0.6242, 0.2482], ["C", "2i", 0.3445, 0.0582, 0.7013], ["C", "2i", 0.3696, 0.6459, 0.1208], ["C", "2i", 0.3701, 0.1156, 0.801], ["C", "2i", 0.3989, 0.8339, 0.6336], ["C", "2i", 0.4263, 0.8924, 0.7212], ["H", "2i", 0.003, 0.1766, 0.152], ["H", "2i", 0.032, 1.0065, 0.746], ["H", "2i", 0.0796, 0.1826, 0.8563], ["H", "2i", 0.1214, 0.4665, 0.0517], ["H", "2i", 0.1539, 0.5303, 0.4035], ["H", "2i", 0.1874, 0.9835, 0.1848], ["H", "2i", 0.1666, 0.2975, 0.5776], ["H", "2i", 0.2242, -0.0142, 0.9585], ["H", "2i", 0.2352, 0.1611, 0.9693], ["H", "2i", 0.3346, 0.6164, 0.9475], ["H", "2i", 0.3802, 0.6682, 0.3016], ["H", "2i", 0.3662, 0.2409, 0.7525], ["H", "2i", 0.4615, 0.7062, 0.6488], ["H", "2i", 0.5068, 0.0401, 0.8502], ["H", "2i", 0.5137, 0.8076, 0.8076], ["O", "2i", 0.1299, 0.5519, 0.5958], ["O", "2i", 0.1455, 0.5889, 0.7999], ["O", "2i", 0.2443, 0.9182, 0.4263], ["S", "2i", 0.0361, 0.6098, 0.6954], ["F", "2i", 0.4905, 0.7221, 0.0644]], "relaxed_in": "r²SCAN+rVV10", "before_relaxation": {"source": "a measured one from the Crystallography Open Database", "space_group": "P-1", "cell": {"a": 8.004, "b": 9.711, "c": 11.374, "alpha": 66.49, "beta": 83, "gamma": 67.96}, "sites": [["C", "2i", 0.0645, 0.0585, 0.2251], ["C", "2i", 0.1004, 0.1846, 0.3816], ["C", "2i", 0.1254, 0.4825, 0.237], ["C", "2i", 0.1284, 0.0651, 0.3388], ["C", "2i", 0.1741, 0.5026, 0.1113], ["C", "2i", 0.1939, 0.5406, 0.3064], ["C", "2i", 0.2021, 0.1126, 0.5018], ["C", "2i", 0.233, 0.1676, 0.5902], ["C", "2i", 0.2369, 0.1129, 0.8965], ["C", "2i", 0.2842, 0.951, 0.522], ["C", "2i", 0.2916, 0.5829, 0.0535], ["C", "2i", 0.3143, 0.6182, 0.2497], ["C", "2i", 0.3461, 0.0575, 0.6968], ["C", "2i", 0.3598, 0.6369, 0.1247], ["C", "2i", 0.3776, 0.1147, 0.7948], ["C", "2i", 0.395, 0.838, 0.6275], ["C", "2i", 0.4238, 0.8951, 0.7137], ["H", "2i", 0.0091, 0.168, 0.1617], ["H", "2i", 0.0246, 0.9942, 0.7491], ["H", "2i", 0.1172, 0.1813, 0.8556], ["H", "2i", 0.1271, 0.4613, 0.0654], ["H", "2i", 0.1585, 0.5271, 0.3919], ["H", "2i", 0.1669, 0.9973, 0.1873], ["H", "2i", 0.1779, 0.2779, 0.578], ["H", "2i", 0.2404, 0.0025, 0.9438], ["H", "2i", 0.2619, 0.1538, 0.9559], ["H", "2i", 0.3242, 0.6003, 0.967], ["H", "2i", 0.3643, 0.6575, 0.2956], ["H", "2i", 0.3775, 0.2255, 0.7504], ["H", "2i", 0.4483, 0.7276, 0.64], ["H", "2i", 0.498, 0.045, 0.8368], ["H", "2i", 0.4993, 0.8212, 0.7874], ["O", "2i", 0.1184, 0.557, 0.5944], ["O", "2i", 0.1374, 0.5948, 0.795], ["O", "2i", 0.2396, 0.9216, 0.423], ["S", "2i", 0.0306, 0.6142, 0.6928], ["F", "2i", 0.4769, 0.713, 0.0683]]}}, "measured": ["Measured at 173 K: a = 8.004 Å, b = 9.711 Å, c = 11.374 Å, α = 66.49°, β = 83.00° and γ = 67.96° (Choi et al., Acta Crystallographica E, 2010; COD 2228016). The relaxed volume is 5.5% smaller. In the measured cell, the relaxed fractional coordinates put every atom but H within 0.17 Å of its measured place, and every H within 0.30 Å. A measured place of H is often rough, above all where it was found with X-rays, which hardly see H and put it too near the atom that it is bonded to."], "notes_on_the_results": {"notes": ["DFT reaches this structure both by itself and after a learned potential has taken the relaxation's first steps. No distortion of lower symmetry was looked for, except any that an order of spins or orbitals brings, so the crystal may be unstable against one.", "Its volume ends 6% smaller than in the measured structure from which it began. The calculation leaves out thermal and zero-point expansion.", "The strongest bonds, judged by their lengths, form separate C₁₇H₁₅O₃SF groups, and the shortest contact between those is H–H at 2.09 Å. Between atoms other than H it is C–F at 3.09 Å.", "No moments survive from a start with parallel spins.", "The band gap is indirect, from the zone-boundary point k = (0.5, 0.5, 0.5) to the zone-boundary point k = (0.5, 0.5, 0). The least direct gap lies at a point near k = (0.45, 0.56, 0.36). Here k is in the reciprocal axes of the conventional cell."]}, "run_times": {"relaxation_and_ground_state": ["The learned potential PET-MAD, first guess at the structure, which DFT may not use (74 atoms): 58 s on 4 vCPUs (AMD EPYC).", "r²SCAN+rVV10 single point, 2 runs (74 atoms, 18 k-points, spin-polarised): 24 to 36 s each on 16 vCPUs (Intel Xeon).", "r²SCAN+rVV10 relaxation, 4 runs (74 atoms): from 22 s (18 k-points, 2 steps) to 89 s (18 k-points, 14 steps) on 16 vCPUs (Intel Xeon), summing to 3.8 min.", "r²SCAN+rVV10 single point with band energies, 3 runs (74 atoms, 18 k-points): from 24 s (bands at 15 k-points) to 70 s (bands at 82 k-points) on 16 vCPUs (Intel Xeon), summing to 2.3 min.", "Together these used 1.9 vCPU-hours."]}}